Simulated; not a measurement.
{"formula": "Fe2ZrF8", "space_group": "C2/m", "property": "refractive index and optical absorption", "method": {"name": "r²SCAN+U by independent particles, moved to HSE06's gap, without excitons, local fields, phonons or spin–orbit coupling", "program": "dft", "known_error": "We have no test on magnets, and in our tests on 54 other crystals with direct gaps over 1.2 eV, it missed the refractive index measured below the gap by 3% on average."}, "notes": ["In a magnet one shift for all transitions is crude, and those within an ion's own shell, which colour many such crystals, are missing.", "The onsets share the error of HSE06's gap. In our tests on 44 magnetic insulators of 3d metals, HSE06 missed the measured gap, mostly an edge of absorption, by 0.7 eV on average, and was usually too wide.", "The remaining notes are on the crystal's structure and ground state.", "In our tests on five chlorides and bromides, the gap in r²SCAN with a U was up to 1.5 eV too narrow. We have tested no fluoride, whose gap may be several eV too narrow.", "r²SCAN+U can choose the wrong magnetic order, or give one to a crystal that really has none."], "caution": "Some of these results are doubtful; see the notes after them.", "values": {"refractive_index_at_long_wavelengths": 1.55, "electronic_permittivity": 2.39, "refractive_index_at_589_nm": 1.56, "refractive_index_at_589_nm_by_polarisation": {"at 7° from c": 1.54, "nearly perpendicular to the bc plane": 1.57, "along b": 1.58}, "birefringence_at_long_wavelengths": 0.035, "birefringence_at_589_nm": 0.041, "abbe_number": 50, "onset_of_direct_absorption_at_1_per_μm_eV": 3.91, "onset_above_band_gap_eV": 0.15, "onset_of_direct_absorption_at_10_per_μm_eV": 6.43, "direct_absorption_at_589_nm_per_μm": 0, "efficiency_of_an_ideal_solar_cell_0.5_μm_thick_by_direct_absorption_percent": 0.1}, "structure": {"cell": {"a": 9.479, "b": 7.106, "c": 4.376, "beta": 95.19}, "sites": [["Fe", "4i", 0.3785, 0, 0.7255], ["Zr", "2a", 0, 0, 0], ["F", "4i", 0.1713, 0, 0.7542], ["F", "4i", 0.409, 0, 0.2383], ["F", "8j", 0.1006, 0.2046, 0.2514]], "relaxed_in": "r²SCAN+U (U = 2.5 eV on Fe)", "starting_structure": "a calculated one from the Alexandria database"}, "ground_state": {"method": "r²SCAN+U", "program": "dft", "energy_above_hull_meV_per_atom": 70, "magnetic_order": "antiferromagnetic"}, "notes_on_the_results": {"notes": ["Every transition is moved up by 0.69 eV, which makes the least direct gap 3.76 eV, as in HSE06. That is also its band gap.", "The transition across r²SCAN+U's least direct gap is forbidden or nearly so: its Kane energy 2|p|²/m is under 0.01 eV. No transition at that point up to 3.0 eV higher has a mean Kane energy of 1 eV.", "Some polarisation reaches 1 per μm at 3.89 eV, but from 4.87 to 5.90 eV none does, and only at 6.09 eV do they all. The first polarisation lies along b and the last at 26° from c, 90° apart. In between, the strongest absorption falls back to 0.00 per μm, at 5.16 eV.", "Up to 11 eV, the mean ε₂, smoothed by 0.1 eV, has peaks of 0.19 at 4.3 eV, 0.50 at 6.5 eV, 2.6 at 8.9 eV and 2.2 at 10.2 eV.", "A weaker band lies below the main absorption, and the onset at 1 per μm may be either's."]}, "run_times": {"this_property": ["HSE06 single point with band energies (22 atoms, 24 k-points, bands at 2 k-points, spin-polarised): 68 s on 16 vCPUs (Intel Xeon).", "r²SCAN+U single point with independent-particle optics (22 atoms, 144 k-points, 72-point k-mesh for the optics, 194 bands, k·p interpolation between the k-points, spin-polarised): 84 s on 16 vCPUs (AMD EPYC).", "r²SCAN+U single point with independent-particle optics (22 atoms, 144 k-points, 1 k-point for the optics, 65 empty bands, spin-polarised): 47 s on 16 vCPUs (AMD EPYC).", "Together these used 53 vCPU-minutes."]}}